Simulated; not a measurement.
{"formula": "In4AsP3", "space_group": "P-43m", "property": "core-level shift in X-ray photoemission", "of": {"line": "In 3d", "reference": "indium, in space group 139"}, "method": {"name": "r²SCAN without spin–orbit coupling, with a core electron taken out of one atom in a supercell of 32 atoms, and the valence electrons relaxed (ΔSCF). Our own script subtracts the reference crystal's result", "program": "VASP 6.6.1, with our DFT code and pydefect 0.10.1 for a charged supercell's images", "known_error": "In our tests on 31 lines of mostly covalent crystals with a gap and no oxygen or halogen, it missed the measured shifts by 0.3 eV on average, usually too high, and by about 0.9 in diamond, AlN and ZnS, while in ionic oxides most shifts were about 1 eV too high."}, "notes": ["The hole leaves the supercell charged. The screening part includes a correction of +0.22 eV for its periodic images, with the electrons' permittivity of 10.3 that our DFT code gives in r²SCAN.", "Counted from the valence band's top, as the known error's measurements of such crystals are too, a shift tells as much of that top as of the atom's charge. Counted from the Fermi level, as most spectra are, the line would lie higher by up to that top's real distance from the conduction band. The top is r²SCAN's, whose error differs between kinds of state, so a small shift between two crystals with unlike tops may be the functional's.", "A positive shift is a higher binding energy than the reference's. The initial-state part is from the level's depth in the ground state, and the screening part is positive where the hole is screened less well than in the reference. Satellites, vibrations and surfaces are left out.", "The level's depth is from the crystal's own cell, and the screening part from two runs of the supercell with the same settings, with the hole and without. There the hole's atom is a species of its own, and the others may have softer PAW files.", "The reference was calculated at its measured structure."], "caution": "The crystal's structure or ground state is in some doubt; see the notes after the results.", "values": {"binding_energy_from_the_valence_band_top_eV": 443.84, "binding_energy_shift_eV": -0.06, "initial_state_part_eV": -0.65, "screening_part_eV": 0.59, "counted_from": "the valence band's top", "reference_counted_from": "the Fermi level"}, "structure": {"cell": {"a": 5.934}, "sites": [["In", "4e", 0.2539, 0.2539, 0.2539], ["As", "1a", 0, 0, 0], ["P", "3c", 0, 0.5, 0.5]], "relaxed_in": "r²SCAN+rVV10", "starting_structure": "an ordered model of a disordered alloy, made by putting other elements into a structure from the Materials Project or the Crystallography Open Database and relaxing it with the learned potential PET-OMat"}, "ground_state": {"method": "r²SCAN+rVV10", "program": "our DFT code", "energy_above_hull_meV_per_atom": 4, "magnetic_order": "none"}, "notes_on_the_results": {"notes": ["The remaining notes are on the crystal's structure and ground state.", "At its size, the gap in r²SCAN+rVV10 is typically 20 to 40% too narrow, by our tests, and can be under half the real one."]}, "run_times": {"this_property": ["Our DFT code, r²SCAN DFPT permittivity and Born charges with their ground state (8 atoms, 256 k-points, 256-point k-mesh for the density and further k-points of its own for the field's response): 18 s on 16 vCPUs (AMD EPYC).", "pydefect, image-charge correction: 2 s on 4 vCPUs (AMD EPYC).", "Its runs, timed or not, include those on its reference."]}}